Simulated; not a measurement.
{"material": "amorphous SiO₂/largely crystalline HfO₂ with an oxide layer of 75% Li and 25% Sr", "family": "dipole layers between amorphous silica and largely crystalline hafnia", "design": {"dopant": "Sr", "codopant": "Li", "share": 75}, "added_cations_1e14_per_cm2": {"Li": 5.44, "Sr": 1.81}, "method": "Learned potentials made this structure. NEP89 quenched the two films, and PET-MAD relaxed them, and then, with every mass set to 25 u, melted the middle of the stack at 5000 K, held it at 3200 K for 4.5 ps, cooled it to 1400 K in 9 ps and then to 100 K, and relaxed it. r²SCAN at 500 eV (PAW, Γ point, dipole correction) then relaxed it for up to 12 steps, towards 0.12 eV/Å. Atoms tagged 0 stayed where the potentials put them, and those tagged 2 moved as one body. The undoped stacks' and crystalline oxides' values were calculated beforehand in the DFT code, with the same PAW files. A threshold shift is the vacuum step of a blank, which is the same stack with a layer of HfO₂, less this stack's.", "check_against_measurements": "This method missed its check: for six elements, differences between mean shifts were 0.32 V off, where 0.25 was allowed and predicting no change gives 0.44. That supports a large change's direction, and not its size. The other quantities are unchecked. No measured shift was compared for Li. Measured with Sr alone, in other stacks: the most negative of five caps of unknown dose (Kirsch et al., Applied Physics Letters, 2008), whose shifts were 0.25 to 0.6 V in size (Sivasubramani et al., VLSI Symposium 2007).", "limits": "There is no silicon channel, gate metal or fixed charge, and the layer was put at the interface by hand. The potentials have no explicit long-range electrostatics. PET-MAD's energies favour large dipoles more than r²SCAN's do, so it probably exaggerates differences between layers. The slab's free faces can set its gap. The melt's height is fixed by an assumed volume for each oxide, which the added thickness mostly repeats.", "note": "This is one small glass. Its step scatters from glass to glass by 0.6 to 1.2 V, depending on the layer, so only the mean of many is a prediction. A state's shares are as the DFT code divides it among the atoms, and another division would give other shares.", "zero_of_the_shifts": "The blank only adds HfO₂ to HfO₂, which should shift nothing, yet its vacuum step lies 0.26 ± 0.05 V from that of the stack with no layer, for an unknown cause. So the zero of these shifts is unsure by about that much, and those from the blank were mostly more negative than the measured ones.", "threshold_shift_of_all_cells_V": {"mean": -1.035, "standard_error": 0.076, "cells": 128, "mean_from_the_stack_with_no_layer": -0.77}, "r2SCAN": {"vacuum_step_hafnia_less_silica_eV": 0.326, "slab_gap_eV": 3.981, "highest_filled_state_shares": {"O": 0.96, "Si": 0.0, "Hf": 0.04, "Li": 0.0, "Sr": 0.0}, "lowest_empty_state_shares": {"O": 0.69, "Si": 0.23, "Hf": 0.03, "Li": 0.03, "Sr": 0.01}, "threshold_shift_V": -1.1, "largest_force_left_eV_per_angstrom": 0.114, "dopants": {"Li": {"effective_coordination_number": 2.9, "oxygen_bond_angstrom": 1.931, "share_of_its_oxygens_on_Si": 0.73, "share_of_its_oxygens_on_Hf": 0.47}, "Sr": {"effective_coordination_number": 5.24, "oxygen_bond_angstrom": 2.584, "share_of_its_oxygens_on_Si": 0.73, "share_of_its_oxygens_on_Hf": 0.55}}, "Si_O_Si_bridges": 40, "oxygens_on_one_Si": 16, "O_O_bonds": 0}, "structure_from_the_learned_potentials": {"cell_angstrom": [10.5, 10.5, 28.0], "elements": "O O O O O O Si O O O O Si O Si O O O O O O Si Si O O O Si O O Si Si O O Si O O O Si Si O O O Si O Si O Si O O O O O Si Si Si O O Si Si O Si O Si O Si O O O Si O O O Si O O O Hf O O O Hf Hf Hf O O O Hf Hf O O O O O O O O O O O Hf O O Hf O Hf O Hf O O Hf Hf O O Hf O O Hf Hf Hf O O O O O Hf Hf Hf O O O O O O Hf O O O Hf Hf O O Hf Hf O O Li O Sr O O Li O Sr Li Li O Li Li", "tags": "1000110101101101010001000110101111010011010010111001100011011011001000101211222212112122121222211111122121122121211221122221211112122112111222121111111111111", "positions_angstrom": [[1.28, 8.127, 12.795], [0.661, 9.747, 8.265], [6.392, 0.08, 6.0], [7.056, 6.276, 7.89], [7.778, 3.275, 11.65], [6.57, 4.374, 9.674], [3.548, 4.322, 8.512], [3.21, 10.289, 12.402], [1.014, 5.761, 5.642], [2.356, 8.446, 10.149], [5.673, 7.902, 13.253], [2.032, 4.522, 5.941], [4.081, 6.116, 12.178], [6.469, 9.095, 10.065], [0.21, 8.219, 6.147], [8.636, 1.974, 9.506], [8.786, 9.761, 6.99], [3.599, 5.222, 9.839], [6.623, 9.384, 8.414], [3.448, 2.837, 9.159], [7.683, 5.137, 8.821], [0.117, 8.084, 14.053], [4.848, 4.446, 7.542], [6.923, 8.059, 6.065], [3.56, 4.6, 5.289], [10.289, 6.189, 9.616], [5.007, 3.719, 11.604], [0.083, 6.417, 8.053], [1.753, 9.83, 9.452], [8.781, 2.547, 8.014], [5.494, 7.757, 10.548], [2.321, 4.032, 11.912], [3.53, 0.287, 13.88], [0.336, 9.541, 14.805], [0.452, 0.403, 5.887], [10.476, 2.693, 11.228], [10.4, 6.648, 6.443], [6.131, 1.59, 6.567], [0.688, 5.003, 10.208], [0.588, 6.839, 14.946], [1.228, 3.154, 5.492], [1.116, 8.433, 11.266], [7.602, 1.926, 7.127], [0.953, 1.858, 6.453], [10.481, 7.491, 10.572], [5.069, 4.354, 5.936], [8.724, 5.833, 9.864], [5.702, 10.304, 10.776], [7.649, 3.181, 14.389], [2.431, 1.623, 7.062], [10.278, 2.245, 7.507], [0.704, 4.133, 11.59], [8.883, 2.19, 11.103], [3.51, 1.493, 8.255], [5.62, 2.829, 5.616], [5.017, 1.381, 7.721], [5.512, 6.95, 11.997], [6.534, 4.256, 11.297], [8.871, 6.285, 5.957], [3.701, 4.737, 11.404], [0.733, 10.028, 10.788], [7.275, 6.494, 6.298], [6.68, 5.752, 11.931], [2.38, 7.577, 18.532], [2.263, 4.556, 7.553], [8.531, 4.134, 7.882], [7.89, 8.772, 10.729], [10.399, 9.663, 6.819], [6.222, 5.468, 5.543], [3.064, 0.186, 9.064], [5.08, 9.129, 17.354], [7.186, 9.444, 6.879], [3.554, 9.8, 15.188], [4.091, 10.35, 22.699], [2.418, 9.167, 18.116], [9.372, 8.066, 18.618], [9.328, 2.703, 20.697], [7.588, 7.91, 22.653], [7.593, 10.352, 22.701], [5.839, 3.951, 22.281], [3.083, 3.069, 15.586], [7.59, 1.292, 21.176], [9.238, 4.767, 15.92], [4.682, 3.734, 14.719], [4.089, 2.657, 22.648], [0.561, 0.832, 15.527], [4.094, 6.537, 21.175], [9.34, 0.173, 20.887], [10.287, 4.711, 12.765], [4.088, 5.1, 22.707], [9.926, 9.693, 17.607], [2.334, 2.697, 20.696], [0.594, 5.096, 22.711], [9.336, 7.951, 20.696], [5.842, 0.174, 20.884], [6.109, 6.52, 16.888], [7.541, 9.02, 18.301], [2.404, 1.436, 14.362], [2.203, 2.682, 18.606], [7.152, 0.553, 15.643], [1.198, 3.995, 15.292], [5.843, 9.202, 22.273], [5.836, 2.7, 20.693], [9.574, 3.654, 14.344], [7.589, 5.101, 22.711], [9.409, 2.791, 18.547], [4.586, 1.692, 16.319], [0.584, 2.654, 22.652], [9.338, 3.951, 22.286], [5.867, 7.754, 18.492], [5.842, 5.421, 20.891], [3.717, 1.283, 18.947], [7.59, 6.54, 21.181], [0.486, 4.046, 18.165], [0.801, 7.157, 19.059], [2.344, 9.199, 22.274], [0.594, 6.534, 21.178], [8.13, 0.208, 17.337], [7.902, 1.321, 18.921], [2.35, 7.946, 20.689], [7.583, 2.658, 22.654], [4.098, 7.907, 22.647], [9.342, 5.424, 20.899], [0.716, 5.559, 16.533], [4.09, 1.288, 21.174], [7.852, 5.567, 17.214], [9.508, 6.75, 17.192], [9.181, 8.088, 13.348], [9.586, 1.681, 16.755], [0.599, 7.905, 22.645], [8.838, 0.799, 11.835], [2.342, 5.419, 20.888], [9.341, 9.203, 22.279], [10.259, 1.817, 14.05], [7.838, 3.939, 18.196], [0.592, 10.346, 22.704], [6.022, 2.168, 14.945], [3.757, 0.075, 17.269], [3.07, 3.913, 17.358], [2.338, 0.171, 20.885], [0.589, 1.286, 21.178], [2.34, 3.95, 22.281], [1.982, 1.357, 16.933], [5.843, 7.949, 20.689], [4.714, 1.02, 11.703], [5.069, 0.995, 13.627], [4.229, 7.422, 15.35], [3.932, 7.05, 19.027], [2.304, 6.728, 17.09], [4.113, 9.233, 11.187], [7.672, 6.647, 19.036], [7.362, 9.77, 13.175], [0.998, 10.342, 18.425], [0.257, 0.938, 12.404], [0.549, 1.518, 19.135], [9.185, 10.023, 10.482], [8.624, 7.291, 11.709]]}, "structure_after_r2SCAN": {"cell_angstrom": [10.5, 10.5, 28.0], "elements": "O O O O O O Si O O O O Si O Si O O O O O O Si Si O O O Si O O Si Si O O Si O O O Si Si O O O Si O Si O Si O O O O O Si Si Si O O Si Si O Si O Si O Si O O O Si O O O Si O O O Hf O O O Hf Hf Hf O O O Hf Hf O O O O O O O O O O O Hf O O Hf O Hf O Hf O O Hf Hf O O Hf O O Hf Hf Hf O O O O O Hf Hf Hf O O O O O O Hf O O O Hf Hf O O Hf Hf O O Li O Sr O O Li O Sr Li Li O Li Li", "tags": "1000110101101101010001000110101111010011010010111001100011011011001000101211222212112122121222211111122121122121211221122221211112122112111222121111111111111", "positions_angstrom": [[1.575, 8.165, 12.662], [0.661, 9.747, 8.265], [6.392, 0.08, 6.0], [7.056, 6.276, 7.89], [7.707, 3.257, 11.725], [6.59, 4.354, 9.668], [3.548, 4.322, 8.512], [3.505, 10.596, 12.42], [1.014, 5.761, 5.642], [2.359, 8.394, 10.007], [5.811, 8.009, 13.189], [2.032, 4.522, 5.941], [4.133, 6.226, 12.103], [6.555, 9.156, 10.072], [0.21, 8.219, 6.147], [8.656, 2.038, 9.542], [8.786, 9.761, 6.99], [3.608, 5.258, 9.806], [6.623, 9.384, 8.414], [3.448, 2.837, 9.159], [7.683, 5.137, 8.821], [0.502, 8.468, 13.948], [4.848, 4.446, 7.542], [6.923, 8.059, 6.065], [3.56, 4.6, 5.289], [10.286, 6.206, 9.62], [4.999, 3.77, 11.546], [0.083, 6.417, 8.053], [1.775, 9.816, 9.416], [8.781, 2.547, 8.014], [5.562, 7.851, 10.531], [2.364, 4.129, 11.924], [3.907, 0.724, 13.82], [0.861, 10.005, 14.426], [0.452, 0.403, 5.887], [10.46, 2.866, 11.24], [10.4, 6.648, 6.443], [6.131, 1.59, 6.567], [0.737, 5.09, 10.241], [0.99, 7.325, 14.942], [1.228, 3.154, 5.492], [1.183, 8.41, 11.174], [7.602, 1.926, 7.127], [0.953, 1.858, 6.453], [10.462, 7.521, 10.573], [5.069, 4.354, 5.936], [8.732, 5.824, 9.856], [5.845, 10.408, 10.763], [8.016, 3.873, 14.603], [2.431, 1.623, 7.062], [10.278, 2.245, 7.507], [0.741, 4.251, 11.652], [8.923, 2.284, 11.148], [3.51, 1.493, 8.255], [5.62, 2.829, 5.616], [5.017, 1.381, 7.721], [5.578, 7.021, 11.964], [6.532, 4.294, 11.291], [8.871, 6.285, 5.957], [3.728, 4.827, 11.389], [0.816, 10.025, 10.775], [7.275, 6.494, 6.298], [6.704, 5.797, 11.884], [2.919, 8.38, 18.446], [2.263, 4.556, 7.553], [8.531, 4.134, 7.882], [7.981, 8.84, 10.73], [10.399, 9.663, 6.819], [6.222, 5.468, 5.543], [3.064, 0.186, 9.064], [5.701, 10.008, 17.315], [7.186, 9.444, 6.879], [3.996, 10.342, 15.195], [4.66, 11.202, 22.539], [2.939, 9.955, 17.99], [9.949, 8.861, 18.417], [9.897, 3.555, 20.537], [8.157, 8.762, 22.493], [8.162, 11.205, 22.542], [6.408, 4.803, 22.121], [3.445, 3.618, 15.356], [8.159, 2.144, 21.016], [9.81, 5.195, 16.231], [4.992, 4.211, 14.339], [4.658, 3.509, 22.488], [1.058, 1.177, 15.486], [4.663, 7.389, 21.015], [9.91, 1.025, 20.728], [10.417, 4.876, 12.863], [4.657, 5.952, 22.547], [10.538, 10.511, 17.188], [2.903, 3.549, 20.536], [1.163, 5.949, 22.551], [9.905, 8.803, 20.536], [6.412, 1.026, 20.724], [6.649, 7.301, 16.814], [8.174, 9.859, 18.102], [2.813, 1.897, 14.271], [2.733, 3.459, 18.453], [7.591, 1.167, 15.454], [1.598, 4.548, 15.18], [6.412, 10.054, 22.114], [6.406, 3.552, 20.533], [9.989, 3.953, 14.653], [8.158, 5.954, 22.551], [9.919, 3.656, 18.378], [5.076, 2.397, 16.154], [1.153, 3.507, 22.492], [9.907, 4.804, 22.126], [6.458, 8.596, 18.382], [6.411, 6.273, 20.731], [4.283, 2.105, 18.794], [8.16, 7.392, 21.021], [1.098, 4.861, 18.242], [1.332, 8.028, 18.945], [2.913, 10.051, 22.114], [1.164, 7.386, 21.019], [8.661, 1.037, 17.114], [8.474, 2.15, 18.71], [2.919, 8.798, 20.529], [8.152, 3.511, 22.494], [4.667, 8.76, 22.487], [9.911, 6.277, 20.739], [1.296, 6.115, 16.525], [4.659, 2.14, 21.014], [8.369, 6.299, 17.206], [10.053, 7.444, 17.103], [9.517, 8.473, 13.321], [10.09, 2.525, 16.534], [1.168, 8.757, 22.486], [8.946, 0.894, 11.9], [2.911, 6.271, 20.729], [9.91, 10.056, 22.119], [10.625, 2.13, 14.069], [8.359, 4.867, 18.446], [1.161, 11.198, 22.544], [6.391, 2.73, 14.705], [4.289, 0.824, 17.198], [3.467, 4.667, 17.052], [2.908, 1.023, 20.725], [1.159, 2.139, 21.018], [2.909, 4.803, 22.121], [2.475, 2.042, 16.802], [6.412, 8.802, 20.529], [4.941, 1.272, 11.574], [5.442, 1.382, 13.488], [4.613, 7.931, 15.411], [4.502, 7.888, 18.865], [2.791, 7.454, 17.048], [4.284, 9.417, 11.295], [8.259, 7.54, 18.9], [7.425, 9.984, 13.193], [1.555, 11.179, 18.295], [0.274, 0.864, 12.663], [1.075, 2.334, 18.963], [9.286, 10.096, 10.584], [8.81, 7.507, 11.821]]}, "run_times": ["melt and quench of 2 cells with the learned potential PET-MAD, 64 runs (157 atoms): 3,216 to 5,076 s each on 4 vCPUs (AMD EPYC).", "r²SCAN relaxation, 128 runs (157 atoms): 80 to 782 s each on 16 vCPUs (AMD EPYC, Intel Xeon).", "HSE06 single point, 4 runs (157 atoms): 375 to 654 s each on 16 vCPUs (AMD EPYC)."]}